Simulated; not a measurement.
{"formula": "C19H9F6O3P", "space_group": "R-3c", "property": "point defect", "of": {"defect": "Cl on F's site"}, "method": {"name": "r²SCAN+rVV10 supercell at one k-point, searched from several starting structures in PBEsol, relaxed in VASP, given its energies by single points in our DFT code, corrected for its size, and set against HSE06's band edges", "program": "VASP 6.6.1 for the supercells' structures, with our DFT code for their energies, our DFT code for the band edges and the permittivity, and pydefect 0.10.1 for the correction", "known_error": "This sort of defect wasn't checked systematically, but donors' levels deeper than 0.1 eV were 0.4 eV from measured ones on average, and anion vacancies' 0.6 eV; formation energies were 0.5 eV off for Schottky and Frenkel pairs, nearly all in halides, and a like calculation of neutral oxygen vacancies was 0.8 eV off. All those tests but the oxygen vacancies' had VASP's energies for the supercells, and not our DFT code's. The cells weren't relaxed again in our DFT code, which would usually change the energies only slightly."}, "notes": ["Charges from +2 to −2 were calculated, in a supercell of 76 atoms whose images lie 9.2 Å apart. There, at one mean-value k-point, away from Γ, VASP relaxed 14 defect structures with PBEsol, and then, with r²SCAN+rVV10, the best at each charge that the defect held. A relaxation stops, often at its first step in the second functional, once it is predicted to gain under 4 meV more in the first or 8 meV in the second, and that gain is counted. One that runs out of steps may have up to 50 meV left. The size correction (after Kumagai and Oba) uses a static permittivity of 2.9 to 4.7 by axis.", "An electron that might trap itself beside it wasn't sought. Only the nearest neighbours are listed, so longer bonds may be left out. HSE06 often makes so wide a gap too narrow, by a few tenths of an eV or, in the widest, by over 2 eV, so levels may lie further from one edge or both than is given, and one just inside the true gap may be missed. The edges' error also passes into the formation energies of charged states, and of those with a shallow or localised carrier.", "The remaining notes are on the crystal's structure and ground state.", "In a crystal of molecules, the gap in r²SCAN+rVV10 was typically 35 to 45% narrower than by G₀W₀ in our tests."], "caution": "Some of these results are doubtful; see the notes after them.", "values": {"host_band_gap_eV": 2.58, "stable_charges": [0], "transition_levels": [], "formation_energy_with_fermi_level_at_valence_band_top_eV": {"0": 0.61}, "formation_energy_with_fermi_level_in_mid_gap_eV": 0.61, "growth_for_these_energies": {"chemical_potentials_from_elements_at_0_K_eV": {"Cl": -1.22, "F": -3.19}, "in_equilibrium_with": ["the phases into which the crystal would decompose, in its place", "elemental C", "solid CH₄ from the Materials Project", "solid (H₃O)F from the Materials Project", "solid (H₃O)Cl from the Materials Project"]}}, "structure": {"cell": {"a": 12.756, "c": 16.429}, "sites": [["C", "6a", 0, 0, 0.25], ["C", "18e", 0.1088, 0, 0.25], ["C", "18e", 0.3227, 0, 0.25], ["C", "36f", 0.0067, 0.4513, 0.9122], ["C", "36f", 0.1075, 0.2181, 0.7481], ["H", "18e", 0.4077, 0, 0.25], ["H", "36f", 0.0783, 0.5289, 0.5914], ["P", "6b", 0, 0, 0], ["O", "18e", 0.7828, 0, 0.25], ["F", "36f", 0.0511, 0.1192, 0.057]], "relaxed_in": "r²SCAN+rVV10", "starting_structure": "a measured one from the Crystallography Open Database"}, "ground_state": {"method": "r²SCAN+rVV10", "program": "our DFT code", "energy_above_hull_meV_per_atom": 194, "magnetic_order": "none"}, "notes_on_the_results": {"notes": ["Aligned by the mean electrostatic potential, HSE06's valence-band top lies 0.34 eV below r²SCAN+rVV10's, and its conduction-band bottom 0.24 eV above r²SCAN+rVV10's, whose gap is 2.00 eV with the supercell's settings. Unless it is said below, a deep level stays put while those edges move, so its depth changes by that edge's shift.", "The formation energies and levels are from single points in our DFT code with r²SCAN+rVV10, at the same k-point, on the structures that VASP relaxed: the perfect cell's and the defect's at a charge of 0. The elements' energies are our DFT code's too, as the chemical potentials are. The structures, the spins and the orbitals that decide which states count are VASP's. So are r²SCAN's own gap and band edges above.", "The defect is neutral at every Fermi level, with no level in the gap.", "At a charge of 0, it has 1 P at 2.15 Å and 2 H at 2.41 to 2.57 Å, where F had 1 P at 1.62 Å and 2 H at 2.42 to 2.51 Å, and lies 0.4 Å off the site.", "By these energies the crystal can't form from F₂, H₂ and O₂ at 1000 K and 1 bar (−1.09 eV for F, −0.71 eV for H and −1.10 eV for O), so, of the growths that its competing phases allow, the one that needs the least of those gases is taken, whether or not it is the best. These energies put the crystal 195 meV per atom above its competing phases of other formulas, so it is taken as level with them, which narrows the chemical potentials' range or fixes them.", "No growth is in equilibrium with so unstable a crystal. Its own atoms' chemical potentials are on average 0.20 eV higher than those that are used, and one element's may be many times that, which would shift the formation energies, but not the levels. The supercell's shape and volume were held, and the strain around this Cl reaches its images, so the formation energies may be too high or too low.", "The remaining notes are on the crystal's structure and ground state.", "Its volume ends 5% smaller than in the measured structure from which it began. The calculation leaves out thermal and zero-point expansion."]}, "run_times": {"this_property": ["Our DFT code, r²SCAN single point, 2 runs (76 atoms): 17 s (54 k-points) and 19 s (3×3×3 k-mesh) on 16 vCPUs (Intel Xeon).", "Our DFT code, r²SCAN single point with band energies, 3 runs (76 atoms): from 14 s (32 k-points, bands at 4 k-points) to 22 s (3×3×3 k-mesh, bands at 24 k-points) on 16 vCPUs (Intel Xeon), summing to 57 s.", "Our DFT code, HSE06 single point (76 atoms, 3×3×3 k-mesh): 2.5 min on 32 vCPUs (Intel Xeon).", "Our DFT code, r²SCAN DFPT Γ-point phonons, permittivity and Born charges with their ground state (76 atoms, 3×3×3 k-mesh, further k-points of its own for the field's response): 5.1 min on 16 vCPUs (Intel Xeon).", "pydefect, finite-size charge corrections, 11 runs: 2 to 3 s each on 4 vCPUs (Intel Xeon), summing to 26 s.", "Our DFT code, r²SCAN+rVV10 single point, 2 runs (76 atoms, 1 k-point): 36 to 39 s each on 4 vCPUs (Intel Xeon).", "Our DFT code, r²SCAN+rVV10 single point with band energies (76 atoms, 32 k-points, bands at 4 k-points): 74 s on 4 vCPUs (Intel Xeon).", "Its runs, timed or not, include those on the perfect crystal, and any on an element, but not those behind its hull of competing phases."]}}